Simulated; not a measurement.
{"formula": "FrYS2", "space_group": "P6_3/mmc", "property": "spin–orbit splittings at the band edges", "method": {"name": "r²SCAN with spin–orbit coupling", "program": "dft", "known_error": "In our tests on 11 semiconductors with no atom heavier than tellurium, r²SCAN's split-off energies were typically 5% under the measured ones (in Carrier and Wei, arXiv:cond-mat/0403409), while its gaps are usually too narrow, and its spin splittings have had only one test against measurement (Sakano et al., arXiv:1205.3005)."}, "notes": ["The bands, and so the gap, were made self-consistent with spin–orbit coupling, with no atom moved.", "The crystal has an inversion, which with time reversal keeps every level twofold, so no band's spins are split.", "The remaining notes are on the crystal's structure and ground state.", "Nearly all the compounds of Fr from which the hull is built are copies of like elements' compounds, so a missing competing phase is likelier than usual.", "The gap in r²SCAN+rVV10 is typically 20 to 30% too narrow, by our tests."], "values": {"r²SCAN_gap_without_the_coupling_eV": 2.5, "r²SCAN_gap_with_the_coupling_eV": 2.43, "valence_top_at": "Γ", "conduction_bottom_at": "M", "valence_spin_splitting_meV": 0, "valence_spin_splitting_coefficient_α_eV_Å": 0, "conduction_spin_splitting_meV": 0, "conduction_spin_splitting_coefficient_α_eV_Å": 0}, "structure": {"cell": {"a": 4.078, "c": 16.317}, "sites": [["Fr", "2c", "1/3", "2/3", 0.25], ["Y", "2a", 0, 0, 0], ["S", "4f", "1/3", "2/3", 0.5896]], "relaxed_in": "r²SCAN+rVV10", "starting_structure": "a guess, made by putting other elements into another crystal's structure, with its cell estimated from like compounds, by learned potentials and a fit to DFT's volumes"}, "ground_state": {"method": "r²SCAN+rVV10", "program": "dft", "energy_above_hull_meV_per_atom": 0, "magnetic_order": "none"}, "notes_on_the_results": {"notes": ["Without the coupling, neither edge is a threefold level that lies clear of the other bands, so no split-off energy is given."]}, "run_times": {"this_property": ["r²SCAN single point, 2 runs (8 atoms): 6 s (72 k-points) and 19 s (243 k-points) on 4 vCPUs (Intel Xeon).", "r²SCAN single point with band energies, 2 runs (8 atoms, 72 k-points): 8 s (bands at 8 k-points) and 13 s (bands at 47 k-points) on 4 vCPUs (Intel Xeon).", "r²SCAN+SOC single point with band energies (8 atoms, 72 k-points, with a search for the band edges over many further k-points): 78 s on 16 vCPUs (Intel Xeon).", "Together these used 24 vCPU-minutes."]}}